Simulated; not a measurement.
{"formula": "C3H4N2S", "space_group": "Pbca", "property": "band gap", "method": {"name": "HSE06, without phonons or spin–orbit coupling, but for the values that name the coupling", "program": "dft", "known_error": "In our tests on crystals of molecules or rare-gas atoms, HSE06's gap was 2 to 4.6 eV narrower than our G₀W₀'s and 3.8 narrower than one measured band gap, though 0.3 above one edge of absorption."}, "values": {"band_gap_eV": 4.27, "gap_type": "direct", "valence_top_at": "Γ", "conduction_bottom_at": "Γ", "least_direct_gap_eV": 4.27, "band_gap_with_spin_orbit_eV": 4.27}, "structure": {"cell": {"a": 5.701, "b": 15.077, "c": 9.525}, "sites": [["C", "8c", 0.0085, 0.1984, 0.0545], ["C", "8c", 0.1735, 0.1557, 0.1311], ["C", "8c", 0.2009, 0.0727, 0.9396], ["H", "8c", 0.096, 0.7553, 0.4176], ["H", "8c", 0.0875, 0.0309, 0.3848], ["H", "8c", 0.2226, 0.1731, 0.2374], ["H", "8c", 0.2107, 0.0006, 0.7556], ["N", "8c", 0.2164, 0.5852, 0.0677], ["N", "8c", 0.2236, 0.5087, 0.8533], ["S", "8c", 0.0183, 0.6485, 0.6083]], "relaxed_in": "r²SCAN+rVV10", "starting_structure": "a measured one from the Crystallography Open Database"}, "ground_state": {"method": "r²SCAN+rVV10", "program": "dft", "energy_above_hull_meV_per_atom": 178, "band_gap_eV": 3.44, "magnetic_order": "none"}, "notes_on_the_results": {"notes": ["Spin–orbit coupling doesn't change the gap in r²SCAN on this structure, and so is taken not to change HSE06's."]}, "run_times": {"this_property": ["HSE06 single point with band energies (80 atoms, 8 k-points, bands at 4 k-points): 39 s on 32 vCPUs (Intel Xeon).", "r²SCAN single point, 2 runs (80 atoms): 8 s (12 k-points) and 8 s (48 k-points) on 16 vCPUs.", "r²SCAN single point with band energies, 2 runs (80 atoms, 12 k-points): 26 s (bands at 39 k-points) and 26 s (bands at 4 k-points) on 16 vCPUs (Intel Xeon).", "r²SCAN+SOC single point with band energies (80 atoms, 12 k-points, with a search for the band edges over many further k-points): 59 s on 16 vCPUs (Intel Xeon).", "Together these used 55 vCPU-minutes.", "Of these, the runs added for a study of the band edges with spin–orbit coupling (methods run: r²SCAN, r²SCAN+SOC) used 34 vCPU-minutes.", "A calculation may also rest on runs that weren't added for it."]}}